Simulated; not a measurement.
{"formula": "Bi2(SO4)3", "space_group": "R-3", "property": "Bader charges", "method": {"name": "r²SCAN, with Bader's analysis of the density", "program": "our DFT code", "known_error": "In our tests on over 100 crystals, our DFT code's and VASP's mean charges of an element differed by 0.01 e in the median, and by about 0.3 e at most, in perchlorates, where our DFT code's match a calculation with all the electrons."}, "notes": ["A Bader charge is not an oxidation state: in a salt it's usually smaller, and in an alloy it also counts how the atoms share the space.", "Our own script averages the atoms' charges, and gives any maximum of the density on a bond between two like atoms of a non-metal or metalloid to those atoms.", "The values leave out spin–orbit coupling.", "The remaining notes are on the crystal's structure and ground state.", "With spin–orbit coupling a gap in r²SCAN is usually too narrow, so it needn't be nearer the real one than the gap without."], "structure": {"cell": {"a": 9.114, "c": 24.011}, "sites": [["Bi", "6c", 0, 0, 0.1417], ["Bi", "6c", 0, 0, 0.3501], ["S", "18f", 0.0068, 0.2849, 0.7489], ["O", "18f", 0.006, 0.787, 0.1949], ["O", "18f", 0.0263, 0.2213, 0.0848], ["O", "18f", 0.0662, 0.4971, 0.0619], ["O", "18f", 0.091, 0.2215, 0.7105]], "relaxed_in": "r²SCAN", "starting_structure": "a calculated one from the Alexandria database"}, "values": {"mean_charges_e": {"Bi": 2.24, "S": 4.1, "O": -1.4}, "mean_basin_volumes_Å3": {"Bi": 18.3, "S": 3.5, "O": 17.2}}, "ground_state": {"method": "r²SCAN", "program": "our DFT code", "energy_above_hull_meV_per_atom": 25, "magnetic_order": "none"}, "notes_on_the_results": {"notes": ["The basins leave out 12% of the cell, where the density is under 0.001 electrons per bohr³.", "The remaining notes are on the crystal's structure and ground state.", "The crystal lies 25 meV per atom above another structure of this formula, one from the Materials Project in space group C2/c.", "Without spin–orbit coupling, a wide gap in r²SCAN of an oxide of Bi is typically within about 10% of the measured edge of absorption."]}, "run_times": {"this_property": ["Our DFT code, r²SCAN single point with Bader charges (34 atoms, 4×4×4 k-mesh): 18 s on 16 vCPUs (AMD EPYC)."]}}